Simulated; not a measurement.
{"formula": "Sc6PSe5", "space_group": "C2/m", "property": "plasma frequency and Fermi velocity", "method": {"name": "r²SCAN", "program": "The DFT code and BoltzTraP2 26.3.1", "known_error": "In our tests on 28 metals, its plasma frequencies missed the measured ones by 13% in the median and were mostly too high, most of all in the magnets Fe and FeSn, at 1.7 and 2.6 times the measured."}, "notes": ["BoltzTraP2 interpolated the bands from 654 irreducible k-points. The sums over the Fermi surface are at 300 K, without spin–orbit coupling. The plasma frequency is Drude's, unscreened. All electrons are taken to have one mean free path λ, which isn't calculated. Correlations that make electrons heavier are left out."], "values": {"plasma_frequency_eV": 2.6, "rms_fermi_velocity_1e5_m_per_s": 3.33, "resistivity_times_mean_free_path_1e-16_ohm_m2": 26.2, "lowest_plasma_frequency_eV": 2.03, "highest_plasma_frequency_eV": 3.09, "resistivity_times_mean_free_path_along_best_axis_1e-16_ohm_m2": 19.5, "resistivity_times_mean_free_path_along_worst_axis_1e-16_ohm_m2": 37.7}, "structure": {"cell": {"a": 6.666, "b": 11.573, "c": 6.68, "beta": 109.43}, "sites": [["Sc", "4i", 0.229, 0, 0.7663], ["Sc", "8j", 0.2316, 0.1535, 0.2341], ["P", "2a", 0, 0, 0], ["Se", "2d", 0, 0.5, 0.5], ["Se", "4g", 0, 0.3336, 0], ["Se", "4h", 0, 0.1714, 0.5]], "relaxed_in": "r²SCAN", "starting_structure": "a calculated one from the Alexandria database"}, "ground_state": {"method": "r²SCAN", "program": "dft", "energy_above_hull_meV_per_atom": 0, "magnetic_order": "none"}, "notes_on_the_results": {"notes": ["The plasma frequency is 3.09 eV at 11° from [101], 2.56 along b and 2.03 at 11° from [10−1], with a root mean square of 2.60. On their own k-mesh, these sums have 0.47 states per eV and atom at the Fermi level.", "The resistivity times λ is 19.5 × 10⁻¹⁶ Ω m² at 12° from [101], 27.3 along b and 37.7 at 12° from [10−1], with a harmonic mean of 26.2."]}, "run_times": {"this_property": ["r²SCAN single point with band energies, 5 runs (12 atoms, 192 k-points): from 15 s (bands at 94 k-points) to 36 s (bands at 320 k-points) on 16 vCPUs (AMD EPYC), summing to 2.2 min.", "BoltzTraP2, band interpolation and Boltzmann transport, 3 runs (12 atoms, 6 bands): from 3 s (94 irreducible k-points) to 3 s (654 irreducible k-points) on 4 vCPUs (AMD EPYC), summing to 9 s.", "Together these used 35 vCPU-minutes."]}}